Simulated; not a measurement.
{"formula": "Ag2In2TeS3", "space_group": "C2", "property": "dielectric response", "method": {"name": "r²SCAN perturbation theory for the field, and r²SCAN+rVV10 finite displacements for the vibrations, at 0 K", "program": "dft"}, "notes": ["In our tests on crystals that have gaps under 1.5 eV and no Pb or Bi, the electronic permittivity was up to 40% off.", "The indices and the reflectance, at normal incidence, hold well below the gap and above the vibrations, and the polarisability is by Clausius and Mossotti's relation. A single permittivity is a mean over directions, and the single index and the reflectance follow from the mean electronic permittivity. The principal indices are listed lowest first, and the birefringence is their spread.", "Tensors have x along a and y in the plane of a and b, and a Born tensor is that of the atom at its site's listed position, with a row for each direction of the field. An element's sites are numbered in the structure's order.", "The listed frequencies are harmonic, at Γ and transverse, with each degenerate set given once. Stability away from Γ wasn't calculated.", "The static permittivity is for a cell that keeps its shape, so it leaves out any part from a piezoelectric strain.", "The values leave out spin–orbit coupling.", "The remaining notes are on the crystal's structure and ground state.", "r²SCAN+rVV10 puts Cu's and Ag's filled d levels too high, so such a compound's gap is typically 0.6 to 1.1 eV too narrow, and can close."], "caution": "Some of these results are doubtful; see the notes after them.", "values": {"static_permittivity": 10.5, "electronic_permittivity": 7.42, "ionic_permittivity": 3.09, "refractive_index": 2.72, "principal_refractive_indices": [2.696, 2.716, 2.758], "birefringence": 0.062, "reflectance_below_the_gap": 0.214, "electronic_polarisability_Å3_per_formula_unit": 34.1, "static_permittivity_tensor": [[10.6, 0, 0.5], [0, 10.3, 0], [0.5, 0, 10.6]], "electronic_permittivity_tensor": [[7.34, 0, 0.14], [0, 7.38, 0], [0.14, 0, 7.53]], "born_charges_e": [{"site": "Ag", "mean": 1.14, "tensor": [[1.05, 0.02, -0.04], [-0.1, 1.17, 0.09], [0.01, -0.02, 1.19]]}, {"site": "In", "mean": 2.9, "tensor": [[2.97, 0.09, 0.13], [-0.12, 2.83, 0.23], [0.08, -0.28, 2.9]]}, {"site": "Te", "mean": -1.43, "tensor": [[-1.02, 0, -0.24], [0, -1.22, 0], [-0.32, 0, -2.05]]}, {"site": "S1", "mean": -2.24, "tensor": [[-2.94, 0, 0.42], [0, -1.98, 0], [0.53, 0, -1.79]]}, {"site": "S2", "mean": -2.21, "tensor": [[-2.04, 0.58, -0.18], [0.7, -2.4, 0.24], [-0.2, 0.41, -2.18]]}], "infrared_active_frequencies_cm-1": [21, 32, 49, 55, 64, 69, 101, 122, 127, 136, 173, 174, 211, 214, 226, 267, 272, 289, 306, 309, 315], "permittivity_that_each_adds": [0.11, 0.0, 0.03, 0.01, 0.01, 0.01, 0.1, 0.04, 0.2, 0.0, 0.11, 0.47, 0.34, 0.3, 0.12, 0.18, 0.39, 0.11, 0.15, 0.3, 0.1], "other_optical_frequencies_cm-1": [], "highest_polar_longitudinal_frequency_cm-1": 336}, "structure": {"cell": {"a": 13.012, "b": 5.93, "c": 6.091, "beta": 116.75}, "sites": [["Ag", "4c", 0.1423, 0, 0.8636], ["In", "4c", 0.1276, 0.4635, 0.3885], ["Te", "2a", 0, 0.7439, 0], ["S", "2b", 0, 0.2295, 0.5], ["S", "4c", 0.2488, 0.2185, 0.2667]], "relaxed_in": "r²SCAN+rVV10", "starting_structure": "a calculated one, made by putting other elements into a structure from the Materials Project or the Crystallography Open Database and relaxing it with the learned potential PET-OMat"}, "ground_state": {"method": "r²SCAN+rVV10", "program": "dft", "energy_above_hull_meV_per_atom": 43, "magnetic_order": "none"}, "notes_on_the_results": {"notes": ["The least direct gap is only 0.73 eV in r²SCAN, whose gaps are usually too narrow, so the electronic permittivity and the figures that follow from it may be too large. In our tests r²SCAN's ε∞ was 7% above measurement in GaAs, but 29% in Cu₂O, whose band edge has d states.", "Of the 3.09 that the ions add to the mean permittivity, 0.47 comes from the vibration at 174 cm⁻¹ (kinetic energy 52% Te and 42% In), 0.39 from that at 272 cm⁻¹ (78% S and 20% In) and 0.34 from that at 211 cm⁻¹ (82% S). The lowest vibration that adds 0.1 or more is at 21 cm⁻¹ (70% Ag, 11% In and 11% Te), and adds 0.11. The polar vibrations' mean frequency, weighted by what each adds and taken over inverse squares, is 93 cm⁻¹.", "The lowest optical vibration's kinetic energy is 70% Ag, 11% In and 11% Te, and the highest one's 93% S."], "on_the_method": {"known_error": "In our tests against measurements, in r²SCAN, electronic permittivities over 5, in transition metals' compounds, were typically 16% too high (12 crystals), and static ones under 20 in those compounds were 13% off (10, mostly measured at room temperature)."}}, "run_times": {"this_property": ["r²SCAN+rVV10 finite-difference Γ-point phonons with their ground state (8 atoms, 200 k-points): 2.0 min on 16 vCPUs (AMD EPYC).", "r²SCAN DFPT permittivity and Born charges with their ground state (8 atoms, 200 k-points, further k-points of its own for the field's response): 75 s on 16 vCPUs (AMD EPYC).", "Together these used 53 vCPU-minutes."]}}